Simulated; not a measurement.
{"formula": "Y5InGa2", "space_group": "I4/mcm", "property": "orbital make-up of the electronic states", "method": {"name": "r²SCAN, with Löwdin's projections of the states", "program": "our DFT code", "known_error": "In our tests on 61 crystals, our DFT code and VASP agreed within 0.05 eV on a centre and 1 point on a share nine times in ten, but another choice of orbitals often changes a share by 10 to 60% of itself, and typically moves a centre by 0.1 eV, or by 0.3 for an early metal's d and 0.7 for a metal's p."}, "notes": ["Our DFT code projects the states on free atoms' orbitals, made orthogonal by Löwdin's method, and our own script averages over energy, so counts and shares are approximate.", "A shell's centre is the mean energy of the middle 80% of its filled states, over all its element's atoms, and its marks are the means around their 10% and 90% points. Its count includes its share of the bonds, so a formally empty shell has one too.", "Energies are from the Fermi level, and states are counted down to −17 eV. A shell may have gaps between its marks, so its centre is a mean and needn't be a level. Weight in a distant band can pull a mark far out, and the centre too.", "Densities of states are of both spins, and are converged to about 5%, except beside narrow peaks and in dips. Those at the Fermi level are averaged over about 0.1 eV, so beside a steep edge they take in its tail.", "The rest of the states lies in shells that aren't named, such as most elements' outer s, or in no orbital, as between the atoms. Most metals' empty p shells aren't projected on, so their neighbours' counts and shares take in part of that weight.", "The d shell of Y is wide enough to take in part of the neighbours' states, so its weight in the filled states and at the Fermi level can be too high.", "These states are calculated without spin–orbit coupling, which would split In 5p."], "caution": "The crystal's structure or ground state is in some doubt; see the notes after the results.", "values": {"filled_shells": {"Y 4d": {"electrons_per_atom": 1.9, "centre_eV": -1.54, "lower_mark_eV": -5.0, "upper_mark_eV": -0.3}, "In 5s": {"electrons_per_atom": 1.2, "centre_eV": -5.71, "lower_mark_eV": -6.0, "upper_mark_eV": -4.1}, "In 5p": {"electrons_per_atom": 2.8, "centre_eV": -1.48, "lower_mark_eV": -3.0, "upper_mark_eV": -0.5}, "Ga 4s": {"electrons_per_atom": 1.1, "centre_eV": -6.31, "lower_mark_eV": -7.6, "upper_mark_eV": -4.0}, "Ga 4p": {"electrons_per_atom": 2.6, "centre_eV": -1.69, "lower_mark_eV": -4.2, "upper_mark_eV": -0.6}}, "states_at_the_fermi_level_per_eV_per_atom": 0.59, "mean_states_per_eV_per_atom_in_ranges_from_the_fermi_level": {"−1.5 to 0 eV": 0.88, "−0.3 to 0 eV": 0.44, "0 to 0.3 eV": 0.85, "0 to 1.5 eV": 0.95}, "shares_at_the_fermi_level_percent": {"Y 4d": 78, "Ga 4p": 11, "In 5p": 2, "Ga 4s": 1, "the rest": 8}, "states_at_the_fermi_level_per_eV_per_atom_of_its_element": {"Y 4d": 0.74, "In 5s": 0.007, "In 5p": 0.12, "Ga 4s": 0.019, "Ga 4p": 0.26}}, "structure": {"cell": {"a": 7.771, "c": 14.323}, "sites": [["Y", "4c", 0, 0, 0], ["Y", "16l", 0.168, 0.668, 0.1424], ["In", "4a", 0, 0, 0.25], ["Ga", "8h", 0.3767, 0.8767, 0]], "relaxed_in": "r²SCAN", "starting_structure": "a calculated one from the Alexandria database"}, "ground_state": {"method": "r²SCAN", "program": "our DFT code", "energy_above_hull_meV_per_atom": 0, "magnetic_order": "ferromagnetic", "kind_of_order_is_decided_in_this_method": false}, "notes_on_the_results": {"notes": ["Within 1.5 eV of the Fermi level the density of states, per eV and atom and averaged over about 0.1 eV, is highest (1.50) at −0.95 eV. It stays above half of that from −1.23 to −0.43 eV. Within 1.5 eV of the Fermi level it is lowest (0.32) at the upper end of that range.", "The remaining notes are on the crystal's structure and ground state.", "The magnetic order is undecided, since a rougher run with opposed spins, which are slight within the atomic spheres, ended near or below parallel spins and wasn't followed up. DFT often gives a metal weak moments that the real one lacks, so this one's may not be real."]}, "run_times": {"this_property": ["Our DFT code, r²SCAN single point with density of states, 2 runs (16 atoms, 5×5×5 k-mesh, 10×10×10 k-mesh for the density of states, spin-polarised): 82 to 95 s each on 16 vCPUs (AMD EPYC)."]}}